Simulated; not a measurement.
{"formula": "MgH2", "space_group": "P4_2/mnm", "property": "relaxed structure and ground state", "method": {"name": "optB86b-vdW", "program": "VASP 6.6.1", "in_general": "The crystal is relaxed with density functional theory in VASP, a plane-wave PAW code, using optB86b-vdW, a nonlocal van der Waals functional, with spin. DFT starts from a learned potential's guess (PET-MAD or PET-OMat) where that lies near the starting structure, and from the starting structure too where the guess goes far. A few collinear magnetic orders are tried wherever a moment survives, and the relaxation keeps the starting symmetry unless such an order lowers it. All this is at 0 K, for perfectly ordered crystals, without zero-point energy, spin–orbit coupling or a Hubbard U. VASP gives the energies, forces and stresses, and our own optimiser moves the atoms and the cell, with the stress corrected for the finite cutoff."}, "values": {"volume_Å3_per_atom": 10.17, "density_g_per_cm3": 1.43, "formation_energy_eV_per_atom": -0.255, "band_gap_eV": 3.83, "least_direct_gap_eV": 4.68, "magnetic_order": "none"}, "structure": {"cell": {"a": 4.505, "c": 3.008}, "sites": [["Mg", "2a", 0, 0, 0], ["H", "4f", 0.304, 0.304, 0]], "relaxed_in": "optB86b-vdW", "starting_structure": "a measured one from the Crystallography Open Database", "before_relaxation": {"space_group": "P4_2/mnm", "cell": {"a": 4.517, "c": 3.021}, "sites": [["Mg", "2a", 0, 0, 0], ["H", "4f", 0.306, 0.306, 0]]}}, "measured": ["Measured at an unlisted temperature: a = 4.517 Å and c = 3.021 Å (Ellinger et al., Journal of the American Chemical Society 77, 2647, 1955; COD 4124639). The relaxed volume is 1.0% smaller. In the measured cell, the relaxed fractional coordinates put every atom within 0.02 Å of its measured place."], "notes_on_the_results": {"notes": ["Relaxed MgH₂: space group P4_2/mnm, 6 atoms in the primitive cell, 10.17 Å³ per atom, 1.43 g/cm³", "Neighbours: Mg has 6 H (2 at 1.94 and 4 at 1.95 Å) [MgH₆ octahedron, angles 79 to 101°]. H has 3 Mg (1 at 1.94 and 2 at 1.95 Å). The shortest Mg–Mg distance is 3.01 Å.", "Formation energy: −0.255 eV per atom, from hcp Mg (space group P6_3/mmc) and H₂ molecules.", "Magnetism: no moments survive from a start with parallel spins.", "Band gap (optB86b-vdW): 3.83 eV, indirect, from a point near k = (0.15, 0.15, 0.07) to a point near k = (0.4, 0.4, 0.5). The least direct gap is 4.68 eV, at a point near k = (0.35, 0.35, 0.5). Here k is in the reciprocal axes of the conventional cell."]}, "run_times": {"this_calculation": ["VASP, optB86b-vdW single point, 2 runs (6 atoms): 13 s (300 k-points) and 14 s (72 k-points, spin-polarised, light settings) on 16 vCPUs.", "The learned potential PET-OMat, finite-difference Hessian to precondition DFT's relaxation (6 atoms): 13 s on 4 vCPUs (Intel Xeon).", "VASP, optB86b-vdW relaxation (6 atoms, 72 k-points, 3 steps): 23 s on 16 vCPUs (AMD EPYC).", "VASP, optB86b-vdW single point with band energies (6 atoms, 144 k-points, bands at 159 k-points): 42 s on 16 vCPUs (AMD EPYC).", "Together these used 25 vCPU-minutes."]}}